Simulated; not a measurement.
{"material": "amorphous SiO₂/largely crystalline HfO₂ with an oxide layer of 75% Al and 25% Ag", "family": "dipole layers between amorphous silica and largely crystalline hafnia", "design": {"dopant": "Al", "codopant": "Ag", "share": 25}, "added_cations_1e14_per_cm2": {"Ag": 1.81, "Al": 5.44}, "method": "Learned potentials made this structure. NEP89 quenched the two films, and PET-MAD relaxed them, and then, with every mass set to 25 u, melted the middle of the stack at 5000 K, held it at 3200 K for 4.5 ps, cooled it to 1400 K in 9 ps and then to 100 K, and relaxed it. r²SCAN at 500 eV (PAW, Γ point, dipole correction) then relaxed it for up to 12 steps, towards 0.12 eV/Å. Atoms tagged 0 stayed where the potentials put them, and those tagged 2 moved as one body. The undoped stacks' and crystalline oxides' values were calculated beforehand in the DFT code, with the same PAW files. A threshold shift is the vacuum step of a blank, which is the same stack with a layer of HfO₂, less this stack's.", "check_against_measurements": "This method missed its check: for six elements, differences between mean shifts were 0.32 V off, where 0.25 was allowed and predicting no change gives 0.44. That supports a large change's direction, and not its size. The other quantities are unchecked. No measured shift was compared for Ag. Measured with Al alone, in other stacks: +40 mV for each 10¹⁴/cm² (Suarez-Segovia et al., IEEE Electron Device Letters), and +0.12 V for 0.56 nm of its oxide (Zheng et al., IEEE Transactions on Electron Devices, 2022).", "limits": "There is no silicon channel, gate metal or fixed charge, and the layer was put at the interface by hand. The potentials have no explicit long-range electrostatics. PET-MAD's energies favour large dipoles more than r²SCAN's do, so it probably exaggerates differences between layers. The slab's free faces can set its gap. The melt's height is fixed by an assumed volume for each oxide, which the added thickness mostly repeats.", "note": "This is one small glass. Its step scatters from glass to glass by 0.6 to 1.2 V, depending on the layer, so only the mean of many is a prediction. A state's shares are as the DFT code divides it among the atoms, and another division would give other shares.", "zero_of_the_shifts": "The blank only adds HfO₂ to HfO₂, which should shift nothing, yet its vacuum step lies 0.26 ± 0.05 V from that of the stack with no layer, for an unknown cause. So the zero of these shifts is unsure by about that much, and those from the blank were mostly more negative than the measured ones.", "threshold_shift_of_all_cells_V": {"mean": -0.353, "standard_error": 0.078, "cells": 125, "mean_from_the_stack_with_no_layer": -0.095}, "r2SCAN": {"vacuum_step_hafnia_less_silica_eV": 0.452, "slab_gap_eV": 2.522, "highest_filled_state_shares": {"Si": 0.0, "O": 0.46, "Hf": 0.04, "Al": 0.0, "Ag": 0.5}, "lowest_empty_state_shares": {"Si": 0.26, "O": 0.57, "Hf": 0.01, "Al": 0.01, "Ag": 0.16}, "threshold_shift_V": -1.303, "largest_force_left_eV_per_angstrom": 0.097, "dopants": {"Ag": {"effective_coordination_number": 4.11, "oxygen_bond_angstrom": 2.473, "share_of_its_oxygens_on_Si": 0.5, "share_of_its_oxygens_on_Hf": 0.5}, "Al": {"effective_coordination_number": 3.8, "oxygen_bond_angstrom": 1.756, "share_of_its_oxygens_on_Si": 0.11, "share_of_its_oxygens_on_Hf": 0.79}}, "Si_O_Si_bridges": 45, "oxygens_on_one_Si": 5, "O_O_bonds": 0}, "structure_from_the_learned_potentials": {"cell_angstrom": [10.5, 10.5, 29.0], "elements": "Si O Si O O O O O O Si O O O O Si Si O Si O Si O O O O Si O Si Si O O Si O O Si Si Si O O O Si O Si O O O Si Si Si Si O O O O O O O O O O O Si Si O O Si O O Si O O O O O O O Hf Hf O O Hf O O O Hf O O Hf O Hf O O Hf O Hf O O Hf Hf O O Hf O O Hf O O O O Hf Hf Hf O O O O O Hf O Hf O O O O O O O O Hf Hf O O O Hf Hf Hf O O O O O O Hf Hf O O Al O Al Al O Al Al O O O O Ag Al O Ag O O", "tags": "000101000011010100011110011110011111011001010010000110010001110111100011112121111121212121212111112212112121222211122122222112111221221212221222111111111111111111", "positions_angstrom": [[9.522, 5.212, 6.68], [1.116, 10.161, 7.891], [8.882, 2.516, 6.674], [1.51, 9.936, 11.923], [2.77, 6.05, 5.848], [8.062, 3.265, 12.77], [8.828, 3.955, 5.896], [6.67, 3.954, 9.246], [2.35, 8.626, 5.966], [1.227, 9.735, 6.301], [0.317, 7.711, 12.71], [9.477, 5.45, 12.724], [7.623, 1.512, 6.406], [4.64, 8.277, 10.341], [9.323, 7.994, 6.62], [3.365, 4.418, 9.422], [2.025, 3.406, 5.585], [4.542, 7.228, 9.131], [2.175, 1.933, 7.636], [2.76, 0.363, 11.398], [8.542, 1.181, 10.965], [0.713, 1.791, 9.799], [2.421, 1.894, 11.796], [5.944, 7.46, 8.312], [6.15, 8.318, 6.932], [4.099, 10.188, 12.01], [9.428, 6.993, 12.24], [10.231, 8.002, 9.674], [2.82, 0.31, 9.762], [8.635, 5.38, 8.048], [1.447, 2.0, 6.179], [6.846, 1.019, 13.614], [6.086, 2.236, 11.254], [6.841, 7.46, 13.65], [9.242, 4.025, 11.988], [1.34, 2.806, 10.981], [1.71, 0.561, 5.458], [4.25, 3.105, 9.68], [5.575, 8.081, 12.83], [3.375, 7.465, 6.416], [9.518, 6.581, 5.838], [6.634, 2.392, 12.791], [7.717, 8.217, 6.512], [4.212, 5.762, 9.784], [3.365, 7.484, 8.041], [2.111, 4.739, 6.562], [1.522, 8.302, 11.817], [8.258, 4.146, 9.023], [6.875, 0.624, 7.573], [3.033, 4.495, 7.857], [9.944, 7.774, 8.126], [0.802, 4.418, 16.353], [0.168, 3.222, 12.017], [5.924, 9.937, 7.025], [8.842, 2.826, 8.271], [9.845, 9.541, 10.062], [4.935, 7.755, 5.961], [0.576, 4.932, 7.06], [10.242, 9.147, 5.932], [1.248, 7.862, 10.25], [8.813, 0.202, 9.829], [5.789, 2.666, 9.725], [5.98, 1.523, 8.565], [9.318, 7.054, 10.61], [4.38, 8.568, 11.908], [8.955, 4.301, 10.44], [8.213, 7.843, 12.84], [1.67, 0.915, 8.788], [10.326, 1.927, 6.302], [8.086, 10.448, 8.418], [2.019, 4.131, 10.319], [2.98, 7.811, 12.3], [5.163, 9.81, 16.13], [1.655, 8.895, 19.181], [1.403, 4.7, 23.537], [1.326, 10.435, 17.935], [8.408, 6.145, 22.007], [10.082, 9.323, 17.86], [8.498, 0.215, 16.026], [10.201, 7.817, 19.36], [7.859, 2.7, 15.651], [1.328, 1.089, 19.793], [6.651, 2.309, 21.531], [10.292, 2.513, 19.47], [1.396, 2.256, 23.475], [7.141, 8.968, 17.705], [3.152, 3.552, 23.114], [4.83, 3.671, 19.6], [6.653, 3.559, 23.118], [5.691, 3.338, 13.723], [4.906, 9.951, 23.534], [3.209, 2.468, 19.349], [10.15, 7.552, 21.516], [3.26, 7.678, 19.455], [8.415, 1.41, 19.806], [1.351, 6.433, 19.936], [8.398, 10.408, 18.258], [6.601, 0.874, 15.655], [6.656, 10.279, 21.721], [8.409, 9.957, 23.532], [6.459, 2.424, 19.4], [3.156, 5.023, 21.722], [5.804, 6.895, 17.535], [6.561, 7.856, 19.388], [10.152, 10.278, 21.71], [8.397, 9.033, 19.787], [3.151, 2.302, 21.526], [10.367, 6.589, 17.843], [4.906, 0.894, 22.012], [10.156, 8.806, 23.1], [1.404, 0.89, 21.999], [10.145, 2.306, 21.52], [4.92, 1.226, 19.939], [8.167, 5.577, 16.491], [8.306, 6.438, 19.607], [8.404, 2.264, 23.483], [4.906, 6.142, 22.01], [2.776, 3.457, 14.417], [3.157, 8.804, 23.104], [6.666, 7.557, 21.525], [3.16, 7.55, 21.521], [3.158, 10.275, 21.713], [4.9, 4.703, 23.542], [3.174, 3.866, 17.778], [4.97, 6.328, 19.895], [1.405, 7.509, 23.469], [9.674, 4.137, 18.624], [1.37, 5.12, 18.114], [7.078, 4.559, 15.274], [8.416, 7.513, 23.482], [6.655, 5.03, 21.728], [6.957, 8.163, 15.08], [8.404, 0.898, 22.005], [1.405, 6.137, 22.003], [4.819, 5.082, 18.096], [4.899, 2.26, 23.488], [6.779, 1.257, 17.744], [4.911, 7.51, 23.48], [8.405, 4.707, 23.539], [10.155, 5.024, 21.718], [3.082, 6.378, 17.935], [6.661, 8.807, 23.11], [10.151, 3.553, 23.11], [1.407, 9.951, 23.524], [10.155, 1.447, 17.652], [8.388, 5.238, 18.233], [6.786, 5.874, 13.796], [4.373, 3.289, 14.952], [3.741, 0.351, 16.409], [4.644, 1.69, 15.637], [6.027, 8.323, 16.539], [9.368, 1.784, 16.024], [1.474, 3.637, 19.582], [0.097, 2.106, 14.846], [6.888, 4.231, 18.424], [4.83, 8.86, 19.34], [9.722, 0.91, 13.03], [1.267, 3.352, 15.138], [5.246, 4.443, 16.053], [9.22, 7.662, 16.134], [3.136, 1.056, 17.918], [2.199, 10.051, 16.212]]}, "structure_after_r2SCAN": {"cell_angstrom": [10.5, 10.5, 29.0], "elements": "Si O Si O O O O O O Si O O O O Si Si O Si O Si O O O O Si O Si Si O O Si O O Si Si Si O O O Si O Si O O O Si Si Si Si O O O O O O O O O O O Si Si O O Si O O Si O O O O O O O Hf Hf O O Hf O O O Hf O O Hf O Hf O O Hf O Hf O O Hf Hf O O Hf O O Hf O O O O Hf Hf Hf O O O O O Hf O Hf O O O O O O O O Hf Hf O O O Hf Hf Hf O O O O O O Hf Hf O O Al O Al Al O Al Al O O O O Ag Al O Ag O O", "tags": "000101000011010100011110011110011111011001010010000110010001110111100011112121111121212121212111112212112121222211122122222112111221221212221222111111111111111111", "positions_angstrom": [[9.522, 5.212, 6.68], [1.116, 10.161, 7.891], [8.882, 2.516, 6.674], [1.531, 9.911, 11.89], [2.77, 6.05, 5.848], [7.986, 3.295, 12.702], [8.828, 3.955, 5.896], [6.67, 3.954, 9.246], [2.35, 8.626, 5.966], [1.227, 9.735, 6.301], [0.405, 7.637, 12.687], [9.485, 5.428, 12.72], [7.623, 1.512, 6.406], [4.603, 8.354, 10.258], [9.323, 7.994, 6.62], [3.349, 4.426, 9.429], [2.025, 3.406, 5.585], [4.542, 7.228, 9.131], [2.175, 1.933, 7.636], [2.758, 0.371, 11.388], [8.5, 1.165, 10.959], [0.706, 1.792, 9.782], [2.407, 1.897, 11.779], [5.944, 7.46, 8.312], [6.15, 8.318, 6.932], [4.117, 10.229, 11.985], [9.483, 6.974, 12.259], [10.244, 7.987, 9.682], [2.826, 0.323, 9.749], [8.635, 5.38, 8.048], [1.447, 2.0, 6.179], [6.751, 1.067, 13.547], [6.042, 2.231, 11.217], [6.858, 7.51, 13.567], [9.218, 4.015, 11.976], [1.317, 2.802, 10.978], [1.71, 0.561, 5.458], [4.239, 3.116, 9.643], [5.699, 8.144, 12.616], [3.375, 7.465, 6.416], [9.518, 6.581, 5.838], [6.549, 2.446, 12.753], [7.717, 8.217, 6.512], [4.198, 5.774, 9.793], [3.365, 7.484, 8.041], [2.111, 4.739, 6.562], [1.578, 8.282, 11.797], [8.258, 4.146, 9.023], [6.875, 0.624, 7.573], [3.033, 4.495, 7.857], [9.944, 7.774, 8.126], [0.599, 4.538, 16.194], [0.128, 3.19, 11.993], [5.924, 9.937, 7.025], [8.842, 2.826, 8.271], [9.829, 9.519, 10.07], [4.935, 7.755, 5.961], [0.576, 4.932, 7.06], [10.242, 9.147, 5.932], [1.272, 7.861, 10.222], [8.79, 0.17, 9.846], [5.773, 2.674, 9.705], [5.98, 1.523, 8.565], [9.342, 7.043, 10.626], [4.416, 8.623, 11.84], [8.974, 4.315, 10.422], [8.313, 7.869, 12.888], [1.67, 0.915, 8.788], [10.326, 1.927, 6.302], [8.086, 10.448, 8.418], [2.0, 4.13, 10.313], [3.052, 7.819, 12.259], [4.932, 9.872, 15.976], [1.457, 9.017, 19.02], [1.181, 4.836, 23.381], [1.119, 10.559, 17.791], [8.187, 6.281, 21.851], [9.873, 9.454, 17.747], [8.334, 0.319, 15.899], [10.005, 7.929, 19.203], [7.684, 2.802, 15.554], [1.124, 1.219, 19.632], [6.43, 2.445, 21.375], [10.084, 2.649, 19.327], [1.175, 2.392, 23.318], [6.928, 9.099, 17.547], [2.93, 3.688, 22.957], [4.612, 3.8, 19.452], [6.431, 3.695, 22.961], [5.562, 3.405, 13.609], [4.684, 10.087, 23.377], [2.997, 2.584, 19.19], [9.928, 7.688, 21.36], [3.053, 7.8, 19.304], [8.199, 1.544, 19.66], [1.134, 6.555, 19.772], [8.196, 10.516, 18.153], [6.409, 0.903, 15.59], [6.434, 10.415, 21.564], [8.187, 10.093, 23.375], [6.238, 2.543, 19.258], [2.934, 5.159, 21.565], [5.604, 6.989, 17.379], [6.345, 7.978, 19.242], [9.931, 10.414, 21.554], [8.172, 9.157, 19.656], [2.929, 2.438, 21.369], [10.191, 6.732, 17.674], [4.684, 1.03, 21.855], [9.934, 8.942, 22.943], [1.182, 1.026, 21.842], [9.923, 2.442, 21.364], [4.706, 1.358, 19.769], [7.981, 5.727, 16.363], [8.083, 6.559, 19.433], [8.182, 2.4, 23.327], [4.684, 6.278, 21.854], [2.605, 3.558, 14.272], [2.936, 8.94, 22.947], [6.444, 7.693, 21.369], [2.938, 7.686, 21.365], [2.936, 10.411, 21.557], [4.678, 4.839, 23.385], [2.963, 3.97, 17.609], [4.752, 6.454, 19.734], [1.184, 7.645, 23.313], [9.45, 4.265, 18.483], [1.164, 5.246, 17.961], [6.904, 4.641, 15.22], [8.194, 7.649, 23.326], [6.433, 5.166, 21.572], [6.808, 8.268, 14.966], [8.182, 1.034, 21.849], [1.183, 6.273, 21.847], [4.594, 5.193, 17.945], [4.677, 2.396, 23.331], [6.57, 1.358, 17.603], [4.689, 7.646, 23.324], [8.184, 4.843, 23.382], [9.933, 5.16, 21.561], [2.874, 6.493, 17.78], [6.439, 8.943, 22.953], [9.93, 3.689, 22.953], [1.185, 10.087, 23.368], [9.963, 1.57, 17.524], [8.158, 5.351, 18.088], [6.747, 5.929, 13.683], [4.205, 3.374, 14.813], [3.526, 0.444, 16.247], [4.465, 1.766, 15.477], [5.829, 8.407, 16.399], [9.185, 1.894, 15.917], [1.264, 3.766, 19.419], [-0.066, 2.2, 14.75], [6.668, 4.332, 18.23], [4.617, 8.977, 19.157], [9.469, 0.879, 13.108], [1.109, 3.447, 15.027], [5.033, 4.558, 15.899], [9.067, 7.838, 15.975], [2.929, 1.173, 17.743], [1.977, 10.159, 16.053]]}, "run_times": ["melt and quench of 2 cells with the learned potential PET-MAD, 64 runs (162 atoms): 2,179 to 6,500 s each on 4 vCPUs (AMD EPYC, Intel Xeon).", "r²SCAN relaxation, 127 runs (162 atoms): 92 to 948 s each on 16 vCPUs (AMD EPYC, Intel Xeon).", "HSE06 single point, 4 runs (162 atoms): 328 to 1,134 s each on 16 vCPUs (AMD EPYC, Intel Xeon)."]}